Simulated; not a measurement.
{"formula": "In5GaSn", "space_group": "Imma", "property": "Bader charges", "method": {"name": "r²SCAN, with Bader's analysis of the density", "program": "our DFT code", "known_error": "In our tests on over 100 crystals, our DFT code's and VASP's mean charges of an element differed by 0.01 e in the median, and by about 0.3 e at most, in perchlorates, where our DFT code's match a calculation with all the electrons."}, "notes": ["A Bader charge is not an oxidation state: in a salt it's usually smaller, and in an alloy it also counts how the atoms share the space.", "Our own script averages the atoms' charges, and gives any maximum of the density on a bond between two like atoms of a non-metal or metalloid to those atoms.", "Electrons between the atoms, as in an electride, count as an atom's unless the density has a maximum there.", "The values leave out spin–orbit coupling.", "The remaining notes are on the crystal's structure and ground state.", "r²SCAN puts grey tin, the reference for Sn, about 0.1 eV per atom too far below white tin, the metal (against the real difference in Mehl et al., arXiv:2010.07168). So a metal's formation energy can be about 0.1 eV too high for each Sn atom, as our fit to measured intermetallics also finds, with a wide scatter. That changes its energy above the hull only where elemental Sn is a competing phase."], "structure": {"cell": {"a": 5.319, "b": 10.635, "c": 12.843}, "sites": [["In", "4e", 0, 0.25, 0.0404], ["In", "8h", 0, 0.0732, 0.8334], ["In", "8h", 0, 0.0707, 0.3983], ["Ga", "4c", 0.25, 0.25, 0.25], ["Sn", "4e", 0, 0.25, 0.6179]], "relaxed_in": "r²SCAN", "starting_structure": "a calculated one from the Alexandria database"}, "values": {"mean_charges_e": {"In": 0.06, "Ga": -0.13, "Sn": -0.15}, "mean_basin_volumes_Å3": {"In": 26.5, "Ga": 20.3, "Sn": 28.9}}, "ground_state": {"method": "r²SCAN", "program": "our DFT code", "energy_above_hull_meV_per_atom": 94, "magnetic_order": "none"}, "run_times": {"this_property": ["Our DFT code, r²SCAN single point with Bader charges (14 atoms, 288 k-points): 19 s on 16 vCPUs (AMD EPYC)."]}}